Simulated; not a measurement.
{"formula": "CaRu2Ga3", "space_group": "Cmcm", "property": "Bader charges", "method": {"name": "r²SCAN, with Bader's analysis of the density", "program": "our DFT code", "known_error": "In our tests on over 100 crystals, our DFT code's and VASP's mean charges of an element differed by 0.01 e in the median, and by about 0.3 e at most, in perchlorates, where our DFT code's match a calculation with all the electrons."}, "notes": ["Sites are numbered by element in the order of the structure's list, and are given only where an element's atoms differ by 0.05 e or more.", "A Bader charge is not an oxidation state: in a salt it's usually smaller, and in an alloy it also counts how the atoms share the space.", "Our own script averages the atoms' charges, and gives any maximum of the density on a bond between two like atoms of a non-metal or metalloid to those atoms.", "Electrons between the atoms, as in an electride, count as an atom's unless the density has a maximum there."], "structure": {"cell": {"a": 9.64, "b": 7.759, "c": 5.788}, "sites": [["Ca", "4c", 0, 0.1484, 0.25], ["Ru", "8e", 0.2916, 0, 0], ["Ga", "4c", 0, 0.5349, 0.25], ["Ga", "8g", 0.1938, 0.773, 0.25]], "relaxed_in": "r²SCAN", "starting_structure": "a calculated one from the Open Quantum Materials Database"}, "values": {"mean_charges_e": {"Ca": 1.41, "Ru": -0.81, "Ga": 0.07}, "charges_of_unlike_sites_e": {"Ga1": 0.2, "Ga2": 0.0}, "mean_basin_volumes_Å3": {"Ca": 14.8, "Ru": 21.0, "Ga": 17.1}}, "ground_state": {"method": "r²SCAN", "program": "our DFT code", "energy_above_hull_meV_per_atom": 21, "magnetic_order": "none"}, "run_times": {"this_property": ["Our DFT code, r²SCAN single point with Bader charges (12 atoms, 420 k-points): 17 s on 16 vCPUs (AMD EPYC)."]}}